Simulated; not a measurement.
{"material": "MgS/GaAs₀.₉₃₇₅P₀.₀₆₂₅ on GaAs(110)", "family": "junctions between semiconductors of different families", "design": {"substrate": "GaAs", "face": "110", "first": "MgS", "second": "GaAs0.9375P0.0625"}, "junction": "MgS/GaAs₀.₉₃₇₅P₀.₀₆₂₅ on GaAs(110)", "substrate": "GaAs", "face": "110", "method": "VASP. Each layer is strained to the substrate's lattice and relaxed in r²SCAN+rVV10. Its band edges are HSE06's, plus the shift that spin–orbit coupling gives the valence edge in r²SCAN. A superlattice of the two, relaxed in r²SCAN, lines them up. An alloy's conduction edge is the centre of its lowest unfolded valley. Its valence edge comes from the centre of its cell's three top levels, split again by the standard three-band formula, with its parents' calculated splitting under this strain and the cell's own strength of spin–orbit coupling.", "check_against_measurements": {"summary": "Against 14 measured junctions between families, the barrier for holes missed by 0.38 eV on average and by up to 0.75. Ten have germanium or its tin alloy as one side, six of them from one laboratory, and all ten steps came out too large in size. Only two join a III–V to a II–VI, and both came out about 0.2 eV too small. The other two, with silicon and copper chloride, came out 0.6 eV too small, and silicon-rich layers were left out of these rules after that was seen. Ten were measured on (001), where the offset depends on the interface's make-up, and all were calculated on (110). Barriers for electrons missed by 0.34 on average, their changes were no better than predicting none, and the gaps weren't scored.", "properties": {"barrier for holes": {"bar": "missed, with values 0.38 eV off on average against a bar of 0.34, though its error in a change is 0.17 where predicting no change has 0.49", "least_change_taken_as_resolved": "0.65 eV"}}, "failed": {"barrier for electrons": "an error in a change of 0.34 eV, against a bar of 0.17 and 0.33 for predicting no change"}}, "limits": "The atoms are at rest and the interfaces abrupt. Each layer is taken as coherent and uniform, whether or not it could be grown so. This method's gaps are mostly too small, by up to about 0.3 eV in cubic III–V compounds, 0.5 in cubic II–VI ones and 0.9 in ZnO, so it can close a narrow gap that is really open. Real interfaces between families mix and dope each other, which is left out. Against the centre of the top levels in cells of 256 atoms, in r²SCAN without spin–orbit coupling, an alloy's valence edge was mostly within 0.04 eV, but up to 0.12 too low in alloys of very unlike anions, whose highest, partly localised level lay up to 0.18 above it. The small cell also mixes the valleys, so the conduction edge can lie 0.3 eV above the cell's lowest level, and is then uncertain by about 0.1.", "definition": "A barrier is the step in energy that a carrier meets in passing from the first layer into the second, as the mean of the superlattice's two interfaces. For electrons it is the second layer's conduction edge less the first's, and for holes the first layer's valence edge less the second's.", "barriers_eV": {"HSE06": {"electrons": -0.514, "holes": -2.597}, "HSE06 with spin–orbit coupling": {"electrons": -0.514, "holes": -2.67}}, "alignment_as_calculated": "of type I, with both carriers in the second layer, though its smaller barrier is near enough to zero for the method's error to change the type", "first_layer": {"material": "MgS", "cell": "four atoms", "unstrained_a_by_Vegards_law_A": 5.647, "mean_strain_in_plane_percent": 0.07, "strain_along_growth_axis_percent": -0.15, "mean_tensile_stress_in_plane_GPa": -0.1, "mean_bond_lengths_A": {"Mg–S": 2.445}, "band_gap_eV": {"HSE06": 4.554, "HSE06 with spin–orbit coupling": 4.532}, "HSE06_valleys_above_conduction_edge_eV": {"Γ": [0.0], "X": [0.29, 0.29, 0.29], "Δ": [0.49, 0.49, 0.5], "L": [1.71, 1.71, 1.72, 1.72]}, "r2SCAN_splitting_of_top_two_valence_bands_eV": 0.009, "structure_before_relaxing": {"cell_A": [[3.996, 0.0, 0.0], [0.0, 5.651, 0.0], [0.0, 0.0, 3.991]], "symbols": ["Mg", "S", "Mg", "S"], "positions_A": [[0.0, 0.0, 0.998], [0.0, 1.413, 2.994], [1.998, 2.826, 2.994], [1.998, 4.238, 0.998]]}, "structure_after_relaxing": {"cell_A": [[3.996, 0.0, 0.0], [0.0, 5.651, 0.0], [0.0, 0.0, 3.987]], "symbols": ["Mg", "S", "Mg", "S"], "positions_A": [[-0.0, -0.001, 0.997], [0.0, 1.414, 2.99], [1.998, 2.824, 2.99], [1.998, 4.239, 0.997]]}}, "second_layer": {"material": "GaAs0.9375P0.0625", "cell": "one special quasirandom structure of 32 atoms", "unstrained_a_by_Vegards_law_A": 5.638, "mean_strain_in_plane_percent": 0.23, "strain_along_growth_axis_percent": -0.16, "mean_tensile_stress_in_plane_GPa": 0.4, "mean_bond_lengths_A": {"Ga–As": 2.448, "Ga–P": 2.385}, "band_gap_eV": {"HSE06": 1.444, "HSE06 with spin–orbit coupling": 1.349}, "HSE06_valleys_above_conduction_edge_eV": {"Γ": [0.0], "L": [0.31, 0.31, 0.35, 0.35], "Δ": [0.57, 0.57, 0.58], "X": [0.6, 0.6, 0.61]}, "splitting_of_top_two_valence_bands_from_its_parents_under_this_strain_eV": 0.017, "small_cells_own_highest_level_above_the_valence_edge_eV": 0.002, "structure_before_relaxing": {"cell_A": [[7.992, 0.0, 0.0], [0.0, 11.302, 0.0], [0.0, 0.0, 7.962]], "symbols": ["Ga", "As", "Ga", "As", "Ga", "As", "Ga", "As", "Ga", "As", "Ga", "As", "Ga", "As", "Ga", "As", "Ga", "As", "Ga", "As", "Ga", "As", "Ga", "As", "Ga", "As", "Ga", "As", "Ga", "As", "Ga", "P"], "positions_A": [[0.0, 0.0, 0.995], [0.0, 1.413, 2.986], [1.998, 2.826, 2.986], [1.998, 4.238, 0.995], [0.0, 0.0, 4.976], [0.0, 1.413, 6.967], [1.998, 2.826, 6.967], [1.998, 4.238, 4.976], [0.0, 5.651, 0.995], [0.0, 7.064, 2.986], [1.998, 8.476, 2.986], [1.998, 9.889, 0.995], [0.0, 5.651, 4.976], [0.0, 7.064, 6.967], [1.998, 8.476, 6.967], [1.998, 9.889, 4.976], [3.996, 0.0, 0.995], [3.996, 1.413, 2.986], [5.994, 2.826, 2.986], [5.994, 4.238, 0.995], [3.996, 0.0, 4.976], [3.996, 1.413, 6.967], [5.994, 2.826, 6.967], [5.994, 4.238, 4.976], [3.996, 5.651, 0.995], [3.996, 7.064, 2.986], [5.994, 8.476, 2.986], [5.994, 9.889, 0.995], [3.996, 5.651, 4.976], [3.996, 7.064, 6.967], [5.994, 8.476, 6.967], [5.994, 9.889, 4.976]]}, "structure_after_relaxing": {"cell_A": [[7.992, 0.0, 0.0], [0.0, 11.302, 0.0], [0.0, 0.0, 7.961]], "symbols": ["Ga", "As", "Ga", "As", "Ga", "As", "Ga", "As", "Ga", "As", "Ga", "As", "Ga", "As", "Ga", "As", "Ga", "As", "Ga", "As", "Ga", "As", "Ga", "As", "Ga", "As", "Ga", "As", "Ga", "As", "Ga", "P"], "positions_A": [[-0.002, -0.002, 0.995], [-0.008, 1.402, 2.994], [1.998, 2.812, 2.993], [1.998, 4.239, 0.995], [-0.047, -0.039, 4.975], [-0.008, 1.402, 6.957], [1.998, 2.812, 6.957], [1.998, 4.24, 4.975], [-0.006, 5.662, 0.995], [-0.008, 7.078, 2.993], [1.998, 8.476, 2.989], [1.998, 9.89, 0.995], [-0.0, 5.651, 4.975], [-0.008, 7.078, 6.958], [1.998, 8.476, 6.962], [1.998, 9.894, 4.975], [3.998, -0.002, 0.995], [4.004, 1.402, 2.994], [5.994, 2.823, 2.985], [5.994, 4.241, 0.995], [4.042, -0.039, 4.975], [4.004, 1.402, 6.957], [5.994, 2.823, 6.966], [5.994, 4.24, 4.975], [4.002, 5.662, 0.995], [4.004, 7.078, 2.993], [5.994, 8.512, 3.029], [5.994, 9.889, 0.995], [3.996, 5.651, 4.975], [4.004, 7.078, 6.958], [5.994, 8.512, 6.922], [5.994, 9.889, 4.975]]}}, "superlattice_before_relaxing": {"cell_A": [[7.992, 0.0, 0.0], [0.0, 11.302, 0.0], [0.0, 0.0, 31.869]], "symbols": ["Mg", "S", "Mg", "S", "Mg", "S", "Mg", "S", "Mg", "S", "Mg", "S", "Mg", "S", "Mg", "S", "Mg", "S", "Mg", "S", "Mg", "S", "Mg", "S", "Mg", "S", "Mg", "S", "Mg", "S", "Mg", "S", "Mg", "S", "Mg", "S", "Mg", "S", "Mg", "S", "Mg", "S", "Mg", "S", "Mg", "S", "Mg", "S", "Mg", "S", "Mg", "S", "Mg", "S", "Mg", "S", "Mg", "S", "Mg", "S", "Mg", "S", "Mg", "S", "Ga", "As", "Ga", "As", "Ga", "As", "Ga", "As", "Ga", "As", "Ga", "As", "Ga", "As", "Ga", "As", "Ga", "As", "Ga", "As", "Ga", "As", "Ga", "As", "Ga", "As", "Ga", "As", "Ga", "As", "Ga", "P", "Ga", "As", "Ga", "As", "Ga", "As", "Ga", "As", "Ga", "As", "Ga", "As", "Ga", "As", "Ga", "As", "Ga", "As", "Ga", "As", "Ga", "As", "Ga", "As", "Ga", "As", "Ga", "As", "Ga", "As", "Ga", "P"], "positions_A": [[0.0, 11.301, 0.997], [0.0, 1.414, 2.99], [1.998, 2.824, 2.99], [1.998, 4.239, 0.997], [0.0, 11.301, 4.984], [0.0, 1.414, 6.977], [1.998, 2.824, 6.977], [1.998, 4.239, 4.984], [0.0, 11.301, 8.971], [0.0, 1.414, 10.964], [1.998, 2.824, 10.964], [1.998, 4.239, 8.971], [0.0, 11.301, 12.958], [0.0, 1.414, 14.951], [1.998, 2.824, 14.951], [1.998, 4.239, 12.958], [0.0, 5.65, 0.997], [0.0, 7.065, 2.99], [1.998, 8.475, 2.99], [1.998, 9.89, 0.997], [0.0, 5.65, 4.984], [0.0, 7.065, 6.977], [1.998, 8.475, 6.977], [1.998, 9.89, 4.984], [0.0, 5.65, 8.971], [0.0, 7.065, 10.964], [1.998, 8.475, 10.964], [1.998, 9.89, 8.971], [0.0, 5.65, 12.958], [0.0, 7.065, 14.951], [1.998, 8.475, 14.951], [1.998, 9.89, 12.958], [3.996, 11.301, 0.997], [3.996, 1.414, 2.99], [5.994, 2.824, 2.99], [5.994, 4.239, 0.997], [3.996, 11.301, 4.984], [3.996, 1.414, 6.977], [5.994, 2.824, 6.977], [5.994, 4.239, 4.984], [3.996, 11.301, 8.971], [3.996, 1.414, 10.964], [5.994, 2.824, 10.964], [5.994, 4.239, 8.971], [3.996, 11.301, 12.958], [3.996, 1.414, 14.951], [5.994, 2.824, 14.951], [5.994, 4.239, 12.958], [3.996, 5.65, 0.997], [3.996, 7.065, 2.99], [5.994, 8.475, 2.99], [5.994, 9.89, 0.997], [3.996, 5.65, 4.984], [3.996, 7.065, 6.977], [5.994, 8.475, 6.977], [5.994, 9.89, 4.984], [3.996, 5.65, 8.971], [3.996, 7.065, 10.964], [5.994, 8.475, 10.964], [5.994, 9.89, 8.971], [3.996, 5.65, 12.958], [3.996, 7.065, 14.951], [5.994, 8.475, 14.951], [5.994, 9.89, 12.958], [7.99, 11.3, 16.943], [7.984, 1.402, 18.941], [1.998, 2.812, 18.941], [1.998, 4.239, 16.943], [7.945, 11.263, 20.923], [7.984, 1.402, 22.905], [1.998, 2.812, 22.905], [1.998, 4.24, 20.923], [7.985, 5.662, 16.943], [7.984, 7.078, 18.941], [1.998, 8.476, 18.936], [1.998, 9.89, 16.943], [7.992, 5.651, 20.923], [7.984, 7.078, 22.906], [1.998, 8.476, 22.91], [1.998, 9.894, 20.923], [3.998, 11.3, 16.943], [4.004, 1.402, 18.941], [5.994, 2.823, 18.933], [5.994, 4.241, 16.943], [4.042, 11.263, 20.923], [4.004, 1.402, 22.905], [5.994, 2.823, 22.914], [5.994, 4.24, 20.923], [4.002, 5.662, 16.943], [4.004, 7.078, 18.941], [5.994, 8.512, 18.977], [5.994, 9.889, 16.943], [3.996, 5.651, 20.923], [4.004, 7.078, 22.906], [5.994, 8.512, 22.87], [5.994, 9.889, 20.923], [7.99, 11.3, 24.904], [7.984, 1.402, 26.902], [1.998, 2.812, 26.902], [1.998, 4.239, 24.904], [7.945, 11.263, 28.884], [7.984, 1.402, 30.866], [1.998, 2.812, 30.866], [1.998, 4.24, 28.884], [7.985, 5.662, 24.904], [7.984, 7.078, 26.901], [1.998, 8.476, 26.897], [1.998, 9.89, 24.904], [7.992, 5.651, 28.884], [7.984, 7.078, 30.867], [1.998, 8.476, 30.871], [1.998, 9.894, 28.884], [3.998, 11.3, 24.904], [4.004, 1.402, 26.902], [5.994, 2.823, 26.893], [5.994, 4.241, 24.904], [4.042, 11.263, 28.884], [4.004, 1.402, 30.866], [5.994, 2.823, 30.875], [5.994, 4.24, 28.884], [4.002, 5.662, 24.904], [4.004, 7.078, 26.901], [5.994, 8.512, 26.938], [5.994, 9.889, 24.904], [3.996, 5.651, 28.884], [4.004, 7.078, 30.867], [5.994, 8.512, 30.83], [5.994, 9.889, 28.884]]}, "superlattice_after_relaxing": {"cell_A": [[7.992, 0.0, 0.0], [0.0, 11.302, 0.0], [0.0, 0.0, 31.869]], "symbols": ["Mg", "S", "Mg", "S", "Mg", "S", "Mg", "S", "Mg", "S", "Mg", "S", "Mg", "S", "Mg", "S", "Mg", "S", "Mg", "S", "Mg", "S", "Mg", "S", "Mg", "S", "Mg", "S", "Mg", "S", "Mg", "S", "Mg", "S", "Mg", "S", "Mg", "S", "Mg", "S", "Mg", "S", "Mg", "S", "Mg", "S", "Mg", "S", "Mg", "S", "Mg", "S", "Mg", "S", "Mg", "S", "Mg", "S", "Mg", "S", "Mg", "S", "Mg", "S", "Ga", "As", "Ga", "As", "Ga", "As", "Ga", "As", "Ga", "As", "Ga", "As", "Ga", "As", "Ga", "As", "Ga", "As", "Ga", "As", "Ga", "As", "Ga", "As", "Ga", "As", "Ga", "As", "Ga", "As", "Ga", "P", "Ga", "As", "Ga", "As", "Ga", "As", "Ga", "As", "Ga", "As", "Ga", "As", "Ga", "As", "Ga", "As", "Ga", "As", "Ga", "As", "Ga", "As", "Ga", "As", "Ga", "As", "Ga", "As", "Ga", "As", "Ga", "P"], "positions_A": [[0.0, 11.186, 1.038], [0.001, 1.273, 3.041], [1.998, 2.673, 2.978], [1.998, 4.109, 0.975], [-0.0, 11.151, 5.011], [-0.0, 1.275, 6.991], [1.998, 2.683, 6.964], [1.998, 4.096, 4.969], [-0.0, 11.158, 8.976], [-0.0, 1.266, 10.972], [1.998, 2.673, 10.932], [1.998, 4.1, 8.951], [0.0, 11.14, 12.96], [0.001, 1.284, 14.952], [1.998, 2.715, 14.921], [1.998, 4.092, 12.907], [-0.002, 5.542, 1.022], [-0.0, 6.92, 3.034], [1.998, 8.315, 2.987], [1.998, 9.761, 0.999], [-0.001, 5.502, 5.01], [-0.001, 6.927, 6.99], [1.998, 8.333, 6.966], [1.998, 9.745, 4.973], [-0.0, 5.508, 8.976], [-0.001, 6.918, 10.972], [1.998, 8.324, 10.93], [1.998, 9.751, 8.952], [-0.0, 5.489, 12.959], [0.001, 6.931, 14.954], [1.998, 8.358, 14.911], [1.998, 9.743, 12.904], [3.996, 11.186, 1.038], [3.994, 1.273, 3.041], [5.994, 2.667, 2.987], [5.994, 4.113, 0.997], [3.996, 11.151, 5.011], [3.996, 1.275, 6.991], [5.994, 2.682, 6.966], [5.994, 4.095, 4.973], [3.996, 11.158, 8.976], [3.996, 1.266, 10.972], [5.994, 2.673, 10.93], [5.994, 4.1, 8.952], [3.996, 11.14, 12.96], [3.995, 1.284, 14.952], [5.994, 2.708, 14.911], [5.994, 4.093, 12.903], [3.998, 5.542, 1.022], [3.996, 6.92, 3.034], [5.994, 8.318, 2.964], [5.994, 9.766, 0.967], [3.996, 5.502, 5.01], [3.996, 6.927, 6.99], [5.994, 8.335, 6.96], [5.994, 9.742, 4.96], [3.996, 5.508, 8.976], [3.996, 6.918, 10.972], [5.994, 8.327, 10.936], [5.994, 9.75, 8.952], [3.996, 5.489, 12.959], [3.995, 6.931, 14.954], [5.994, 8.357, 14.929], [5.994, 9.742, 12.917], [7.991, 11.358, 17.008], [7.984, 1.567, 18.924], [1.998, 2.981, 18.949], [1.998, 4.339, 16.927], [7.947, 11.42, 20.911], [7.985, 1.558, 22.898], [1.998, 2.969, 22.92], [1.998, 4.393, 20.938], [7.987, 5.715, 17.017], [7.983, 7.246, 18.925], [1.998, 8.649, 18.938], [1.998, 9.985, 16.906], [7.992, 5.806, 20.909], [7.984, 7.232, 22.898], [1.998, 8.63, 22.924], [1.998, 10.047, 20.935], [3.997, 11.358, 17.008], [4.004, 1.567, 18.924], [5.994, 2.995, 18.934], [5.994, 4.336, 16.908], [4.041, 11.42, 20.911], [4.003, 1.557, 22.898], [5.994, 2.978, 22.927], [5.994, 4.393, 20.935], [4.001, 5.715, 17.017], [4.005, 7.246, 18.925], [5.994, 8.688, 18.997], [5.994, 9.982, 16.935], [3.996, 5.807, 20.909], [4.004, 7.232, 22.898], [5.994, 8.667, 22.882], [5.994, 10.048, 20.943], [7.99, 11.456, 24.898], [7.985, 1.56, 26.895], [1.998, 2.973, 26.919], [1.998, 4.396, 24.917], [7.945, 11.44, 28.885], [7.983, 1.498, 30.904], [1.998, 2.864, 30.793], [1.998, 4.409, 28.905], [7.985, 5.816, 24.897], [7.984, 7.232, 26.894], [1.998, 8.632, 26.918], [1.998, 10.045, 24.918], [7.991, 5.827, 28.888], [7.979, 7.186, 30.901], [1.998, 8.54, 30.806], [1.998, 10.065, 28.905], [3.998, 11.456, 24.898], [4.002, 1.56, 26.895], [5.994, 2.98, 26.916], [5.994, 4.396, 24.919], [4.043, 11.44, 28.885], [4.005, 1.498, 30.904], [5.994, 2.884, 30.816], [5.994, 4.408, 28.91], [4.003, 5.816, 24.897], [4.004, 7.232, 26.894], [5.994, 8.668, 26.95], [5.994, 10.046, 24.915], [3.996, 5.827, 28.888], [4.009, 7.186, 30.901], [5.994, 8.58, 30.748], [5.994, 10.061, 28.891]]}, "run_times": ["r²SCAN+rVV10 relaxation of a strained layer in VASP, 2 runs (4 to 32 atoms): 64 to 1,334 s each on 16 vCPUs (Intel Xeon).", "r²SCAN and HSE06 levels of a strained layer in VASP, 2 runs (4 to 32 atoms): 69 to 1,647 s each on 16 vCPUs (AMD EPYC, Intel Xeon).", "r²SCAN levels of a strained layer, without and with spin–orbit coupling, in VASP, 2 runs (4 to 32 atoms): 46 to 728 s each on 16 vCPUs (AMD EPYC).", "r²SCAN relaxation of the superlattice in VASP (128 atoms): 2,882 s on 60 vCPUs (AMD EPYC)."]}